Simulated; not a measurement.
{"formula": "CaPdIn5", "space_group": "P4/mmm", "property": "relaxed structure and formation energy", "method": {"name": "r²SCAN", "program": "dft", "known_error": "On alloys and other crystals with few anions or none in our tests, it missed measured formation enthalpies by 0.05 eV per atom and volumes by 1.5% on average. Its competing phases and elements may have used one too. Put on one zero, their energies agreed within 0.13 meV per atom in nine of ten, but about one magnetic run in fifty ended in another state."}, "notes": ["A learned potential took the relaxation's first steps, and DFT finished it. No distortion of lower symmetry was looked for, except any that an order of spins or orbitals brings, so the crystal may be unstable against one.", "The hull is built from a list of measured and predicted phases of these elements, in the same method. Most of those were relaxed by a learned potential and then loosely by DFT, which in a few left the potential's cell as it was.", "In our tests the cohesive energies of 22 transition metals missed by 0.4 eV per atom on average, and a compound carries its elements' errors in proportion.", "The states at the Fermi level are averaged over about 0.1 eV.", "A label such as In1 counts that element's sites, in the structure's order.", "The formation energy is relative to fcc Ca, fcc Pd (ferromagnetic in r²SCAN, unlike the real metal; the moments lower that metal by about 10 meV per Pd atom) and tetragonal In.", "Our list of phases has no other structure of this formula, so none was compared."], "values": {"formation_energy_eV_per_atom": -0.46, "energy_above_hull_meV_per_atom": 13, "cohesive_energy_eV_per_atom": 3.06, "band_gap_eV": 0.0, "states_at_fermi_level_per_eV_per_atom": 0.35, "unenhanced_sommerfeld_coefficient_mJ_per_K2_per_mol_of_atoms": 0.82, "density_g_per_cm3": 7.19, "volume_Å3_per_atom": 23.77, "magnetic_order": "none", "dimensions_of_bonding": 3, "is_polar": false, "nearest_neighbours_Å": {"Pd–In": 2.8, "In–In": 3.03, "Ca–In": 3.25}, "neighbours": {"Ca": "12 In (8 at 3.25 and 4 at 3.33 Å)", "Pd": "8 In at 2.80 Å [cube]", "In1": "8 In at 3.25 Å and 4 Ca at 3.33 Å [cuboctahedron]", "In2": "2 Pd at 2.80 Å, 7 In (1 at 3.03, 2 at 3.25 and 4 at 3.33 Å) and 2 Ca at 3.25 Å"}, "shortest_distances_of_other_pairs_Å": {"Ca–Pd": 3.76}, "lowest_mixture_of_other_formulas": [{"formula": "Pd3In7", "space_group": "Im-3m", "share_of_atoms": 0.476, "formation_energy_eV_per_atom": -0.458, "structure_is_from": "the Materials Project"}, {"formula": "CaIn2", "space_group": "P6_3/mmc", "share_of_atoms": 0.429, "formation_energy_eV_per_atom": -0.594, "structure_is_from": "the Materials Project"}, {"formula": "In", "share_of_atoms": 0.095}], "energy_above_that_mixture_meV_per_atom": 13}, "structure": {"cell": {"a": 4.707, "c": 7.51}, "sites": [["Ca", "1a", 0, 0, 0], ["Pd", "1b", 0, 0, 0.5], ["In", "1c", 0.5, 0.5, 0], ["In", "4i", 0, 0.5, 0.2983]], "relaxed_in": "r²SCAN", "before_relaxation": {"source": "a calculated one from the Alexandria database", "space_group": "P4/mmm", "cell": {"a": 4.765, "c": 7.555}, "sites": [["Ca", "1a", 0, 0, 0], ["Pd", "1b", 0, 0, 0.5], ["In", "1c", 0.5, 0.5, 0], ["In", "4i", 0, 0.5, 0.2974]]}}, "notes_on_the_results": {"notes": ["The relaxed crystal is itself among the listed phases, one from Alexandria.", "No moments survive from a start with parallel spins."]}, "run_times": {"relaxation_and_ground_state": ["The learned potential PET-MAD, first guess at the structure, which DFT may not use (7 atoms): 11 s on 4 vCPUs (AMD EPYC).", "r²SCAN single point, 4 runs (7 atoms): from 5 s (75 k-points, spin-polarised) to 7 s (512 k-points) on 4 vCPUs, summing to 24 s.", "r²SCAN relaxation (7 atoms, 216 k-points, 4 steps): 9 s on 16 vCPUs (Intel Xeon).", "r²SCAN relaxation (7 atoms, 512 k-points, 4 steps): 25 s on 4 vCPUs (Intel Xeon Platinum 8488C).", "r²SCAN single point with band energies (7 atoms, 294 k-points, bands at 138 k-points): 6 s on 16 vCPUs (AMD EPYC).", "Together these used 8.0 vCPU-minutes."]}}